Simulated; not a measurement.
{"formula": "MnTaS4", "space_group": "C2/m", "property": "electric field gradients and quadrupole couplings", "method": {"name": "r²SCAN+rVV10", "program": "dft", "known_error": "In our tests on 74 crystals, none a known magnet or with a U, 83 quadrupole couplings lay typically 10% from the measured ones, but small ones can be far off, and in four salts with nearly degenerate d orbitals Fe's Mössbauer splittings were mostly 1.6 to 3 times too large."}, "notes": ["The gradients are for atoms at rest. Vzz is the tensor's principal value of largest size. A coupling is the size of eQVzz/h, for the isotope's tabulated quadrupole moment Q (Stone, IAEA, INDC(NDS)-0833, 2021). A site's number counts its element's sites in the structure's order.", "Spin–orbit coupling is left out, which can move the gradients at and beside Ta. In our tests it moved some heavy elements' by next to nothing, and Bi's in Bi₂Se₃ by over half.", "The gradients are those of the magnetic state, whose order, uneven filling of the orbitals or slight distortion can give a site a gradient or an asymmetry that the structure's symmetry forbids. Where it makes a site's atoms differ, the largest is given. An NQR line leaves out the hyperfine field of that order, which would split it.", "The remaining notes are on the crystal's structure and ground state.", "Without a U, r²SCAN+rVV10 can turn an insulating sulfide or selenide with moments into a metal, as r²SCAN did GaV₄S₈ in our tests, though most such metals had no gap in HSE06 either.", "r²SCAN+rVV10 can give a metal moments that are too large, or that the real one lacks, and can choose the wrong order."], "caution": "Some of these results are doubtful; see the notes after them.", "structure": {"cell": {"a": 12.972, "b": 3.45, "c": 5.933, "beta": 117.68}, "sites": [["Mn", "2a", 0, 0, 0], ["Ta", "2d", 0, 0.5, 0.5], ["S", "4i", 0.1234, 0, 0.4504], ["S", "4i", 0.3787, 0, 0.045]], "relaxed_in": "r²SCAN+rVV10", "starting_structure": "a calculated one from the Alexandria database"}, "values": {"sites": {"Mn": {"Vzz_1e21_V_per_m2": 2.58, "asymmetry": 0.1, "Vzz_axis": "towards a neighbouring S", "isotope": "55Mn", "quadrupole_coupling_size_MHz": 20.6, "highest_NQR_line_MHz": 6.17}, "Ta": {"Vzz_1e21_V_per_m2": 14.6, "asymmetry": 0.82, "isotope": "181Ta", "quadrupole_coupling_size_MHz": 1117, "highest_NQR_line_MHz": 222}, "S1": {"Vzz_1e21_V_per_m2": 4.71, "asymmetry": 0.4, "isotope": "33S", "quadrupole_coupling_size_MHz": 7.9, "highest_NQR_line_MHz": 4.05}, "S2": {"Vzz_1e21_V_per_m2": -6.41, "asymmetry": 0.26, "isotope": "33S", "quadrupole_coupling_size_MHz": 10.8, "highest_NQR_line_MHz": 5.44}}}, "ground_state": {"method": "r²SCAN+rVV10", "program": "dft", "energy_above_hull_meV_per_atom": 26, "magnetic_order": "ferromagnetic"}, "notes_on_the_results": {"notes": ["By Löwdin's projections, Mn's d orbitals hold 5.38 electrons, and dxy + dx²−y² − (dxz + dyz)/2 − dz² is +0.07, with z along the axis of Vzz. These counts move charge from anions to cations, so they compare only between sites with like neighbours, and to about 0.03 electron. A positive imbalance makes Vzz more positive, but uneven p orbitals, which aren't counted, often outweigh it.", "At Ta, S1 and S2, a coarser mesh of k-points may change the gradient by up to a quarter, or by 0.04 × 10²¹ V/m² where it is small.", "Where the asymmetry is near 1, Vzz's sign and axis say little."]}, "run_times": {"this_property": ["r²SCAN+rVV10 single point with electric field gradients, 2 runs (6 atoms, spin-polarised): 34 s (1,620 k-points) and 61 s (3,456 k-points) on 16 vCPUs (AMD EPYC).", "r²SCAN+rVV10 single point (6 atoms, 960 k-points, spin-polarised): 19 s on 16 vCPUs (AMD EPYC).", "Together these used 30 vCPU-minutes."]}}